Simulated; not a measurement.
{"formula": "KPbCrCl6", "space_group": "P312", "property": "refractive index and optical absorption", "method": {"name": "r²SCAN+U+rVV10 by independent particles, moved to HSE06's gap, without excitons, local fields, phonons or spin–orbit coupling", "program": "dft", "known_error": "We have no test on magnets, and in our tests on 54 other crystals with direct gaps over 1.2 eV, it missed the refractive index measured below the gap by 3% on average."}, "notes": ["In a magnet one shift for all transitions is crude, and those within an ion's own shell, which colour many such crystals, are missing. If p, d or f levels of Pb form a band edge, spin–orbit coupling mixes them, which can brighten a weak or forbidden transition, though not one that parity forbids, and can shrink the spread between polarisations.", "The onsets share the error of HSE06's gap. In our tests on 44 magnetic insulators of 3d metals, HSE06 missed the measured gap, mostly an edge of absorption, by 0.7 eV on average, and was usually too wide.", "The remaining notes are on the crystal's structure and ground state.", "In our tests on five chlorides and bromides, the gap in r²SCAN with a U was up to 1.5 eV too narrow.", "r²SCAN+U+rVV10 can choose the wrong magnetic order, or give one to a crystal that really has none."], "caution": "Some of these results are doubtful; see the notes after them.", "structure": {"cell": {"a": 6.927, "c": 6.296}, "sites": [["K", "1a", 0, 0, 0], ["Pb", "1d", "1/3", "2/3", 0.5], ["Cr", "1f", "2/3", "1/3", 0.5], ["Cl", "6l", 0.3922, 0.0551, 0.7215]], "relaxed_in": "r²SCAN+U+rVV10 (U = 1 eV on Cr)", "starting_structure": "a calculated one from the Alexandria database"}, "values": {"refractive_index_at_long_wavelengths": 1.83, "electronic_permittivity": 3.35, "refractive_index_at_589_nm": 1.88, "refractive_index_at_589_nm_by_polarisation": {"across c": 1.91, "along c": 1.83}, "birefringence_at_long_wavelengths": 0.07, "birefringence_at_589_nm": 0.08, "abbe_number": 23, "onset_of_direct_absorption_at_1_per_μm_eV": 3.51, "onset_above_band_gap_eV": 0.12, "onset_of_direct_absorption_at_10_per_μm_eV": 4.79, "direct_absorption_at_589_nm_per_μm": 0, "efficiency_of_an_ideal_solar_cell_0.5_μm_thick_by_direct_absorption_percent": 0.5}, "ground_state": {"method": "r²SCAN+U+rVV10", "program": "dft", "energy_above_hull_meV_per_atom": 58, "magnetic_order": "antiferromagnetic"}, "notes_on_the_results": {"notes": ["Every transition is moved up by 0.96 eV, which makes the least direct gap 3.43 eV, as in HSE06. The band gap in HSE06 is 3.39 eV, and without phonons nothing is absorbed between the two.", "The transition across r²SCAN+U+rVV10's least direct gap is forbidden or nearly so: its Kane energy 2|p|²/m is under 0.01 eV. The first transition at that point whose mean Kane energy is 1 eV or more lies 2.67 eV higher.", "Some polarisation reaches 1 per μm at 3.47 eV, but from 3.61 to 4.13 eV none does, and only at 4.15 eV do they all. By axis, it is first reached at 3.48 eV across c and 4.14 eV along c. In between, the strongest absorption falls back to 0.00 per μm, at 3.92 eV.", "Up to 10 eV, the mean ε₂, smoothed by 0.1 eV, has peaks of 0.64 at 4.4 eV, 2.8 at 5.0 eV, 7.2 at 6.6 eV and 4.1 at 7.6 eV.", "The order of its spins splits polarisations that the given structure makes alike, so the spread of the onsets is unsure, and the birefringence may owe something to that order.", "A weaker band lies below the main absorption, and the onset at 1 per μm may be either's."]}, "run_times": {"this_property": ["HSE06 single point with band energies (18 atoms, 18 k-points, bands at 5 k-points, spin-polarised): 3.8 min on 16 vCPUs (Intel Xeon).", "r²SCAN+U+rVV10 single point with independent-particle optics (18 atoms, 96 k-points, 182 bands, k·p interpolation between the k-points, spin-polarised): 3.2 min on 16 vCPUs (Intel Xeon).", "r²SCAN+U+rVV10 single point with independent-particle optics (18 atoms, 96 k-points, 1 k-point for the optics, 44 empty bands, spin-polarised): 2.8 min on 16 vCPUs (Intel Xeon).", "Together these used 2.6 vCPU-hours."]}}